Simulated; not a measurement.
{"formula": "Sr2InTaO6", "space_group": "P2_1/c", "property": "point defect", "of": {"defect": "Ta on In's site"}, "method": {"name": "HSE06 supercell at one k-point, with the atoms held where r²SCAN left them after a search in PBEsol, and corrected for its size", "program": "VASP 6.6.1, with our DFT code for the band gap and the permittivities, and pydefect 0.10.1 for the correction"}, "notes": ["Charges from +2 to −2 were calculated, in a supercell of 80 atoms whose images lie 11.5 Å apart. There, at one mean-value k-point, away from Γ, VASP relaxed 20 defect structures with PBEsol, and then, with r²SCAN, the best at each charge that the defect held. A relaxation stops, often at its first step in the second functional, once it is predicted to gain under 4 meV more in the first or 8 meV in the second, and that gain is counted. One that runs out of steps may have up to 50 meV left. The size correction (after Kumagai and Oba) uses a static permittivity of 20 to 23 by axis.", "Where Ta has a partly filled d or f shell, its levels are less sure, since its structures and spins come from semilocal functionals, and a hybrid too can misplace such a shell.", "Each charge's spin was chosen at a k-point that splits degenerate levels, and in PBEsol unless another came close there, so a higher one may be the true one. Only the nearest neighbours are listed, so longer bonds may be left out.", "In such a compound of Ta, HSE06's gap may be too wide as well as too narrow, and the levels' depths err with it.", "The remaining notes are on the crystal's structure and ground state.", "In a wide-gap oxide of Ti, V, Nb, Ta, Mo or W, the gap in r²SCAN is typically 0 to 15% below the measured edge of absorption, by our tests."], "caution": "Some of these results are doubtful; see the notes after them.", "values": {"host_band_gap_eV": 5.84, "stable_charges": [2, 1, 0, -1], "further_charges_may_be_stable": true, "transition_levels": [{"charges": "+2/+1", "above_valence_band_eV": 4.76, "below_conduction_band_eV": 1.08}, {"charges": "+1/0", "above_valence_band_eV": 5.05, "below_conduction_band_eV": 0.8}, {"charges": "0/-1", "above_valence_band_eV": 5.29, "below_conduction_band_eV": 0.56}]}, "structure": {"cell": {"a": 5.735, "b": 5.766, "c": 9.933, "beta": 125.19}, "sites": [["Sr", "4e", 0.2555, 0.0292, 0.7496], ["In", "2a", 0, 0, 0], ["Ta", "2d", 0.5, 0, 0.5], ["O", "4e", 0.1913, 0.0158, 0.2606], ["O", "4e", 0.2623, 0.7064, 0.0352], ["O", "4e", 0.3327, 0.2264, 0.0375]], "relaxed_in": "r²SCAN", "starting_structure": "a measured one from the Crystallography Open Database"}, "ground_state": {"method": "r²SCAN", "program": "our DFT code", "energy_above_hull_meV_per_atom": 0, "magnetic_order": "none"}, "notes_on_the_results": {"notes": ["VASP then ran HSE06 on five of the defect's structures and on the perfect cell, with the atoms held. Those are the states that were stable in r²SCAN or might become so, with any other spin that lay lowest in PBEsol but that neither of the two could hold, and the hybrid hasn't tested any other charge. The valence-band top is the perfect cell's highest level, moved by r²SCAN's step from its k-point to the true top, and the gap of 5.8 eV is HSE06's by our DFT code. These values leave out spin–orbit coupling, which narrows the ground state's gap by 0.03 eV.", "The study in r²SCAN has these doubts. At a charge of −2, but for the move of the conduction-band bottom to HSE06's, electrons are bound hardly more deeply than in the perfect crystal, if at all, and may lie on the host. So that charge isn't counted. Whether a charge more negative than −1 is stable isn't known, since that turns on an energy that this method can't give. The hybrid ran only on its structures, so a level beside a charge of −2 isn't settled here either.", "As the Fermi level rises through the gap, the defect's charge goes from +2 to +1, then 0, then −1. (+2/+1) lies 4.76 eV above the valence-band top and 1.08 eV below the conduction-band bottom. (+1/0) lies 5.05 eV above the valence-band top and 0.80 eV below the conduction-band bottom. (0/−1) lies 5.29 eV above the valence-band top and 0.56 eV below the conduction-band bottom.", "Counting from the valence-band top, the study from r²SCAN's energies, in the same gap, has (+2/+1) at 4.79 eV; (+1/0) at 4.95 eV; (0/−1) at 5.15 eV; (−1/−2) at 5.74 eV. Not all of that study's levels are settled.", "At a charge of +2, it has 6 O at 2.02 Å, where In had 6 O at 2.16 Å. At a charge of +1, with one unpaired electron and 71% of the atoms' spin on one Ta, it has 6 O at 2.01 to 2.07 Å, where In had 6 O at 2.16 Å. At a charge of 0, with two unpaired electrons and 58% of the atoms' spin on one Ta, it has 6 O at 2.06 to 2.09 Å, where In had 6 O at 2.16 Å. At a charge of −1, with three unpaired electrons and 50% of the atoms' spin on one Ta, it has 6 O at 2.09 Å, where In had 6 O at 2.16 Å."], "on_the_method": {"known_error": "This sort of defect wasn't checked systematically, but donors' levels deeper than 0.1 eV were 0.3 eV from measured ones on average, and anion vacancies' 0.5 eV."}}, "run_times": {"this_property": ["Our DFT code, r²SCAN single point (20 atoms, 36 k-points): 16 s on 4 vCPUs (Intel Xeon).", "Our DFT code, HSE06 single point with band energies (20 atoms, 24 k-points, bands at 6 k-points): 62 s on 16 vCPUs (AMD EPYC).", "Our DFT code, r²SCAN single point with band energies (20 atoms, 64 k-points, bands at 4 k-points): 21 s on 4 vCPUs (Intel Xeon).", "Our DFT code, r²SCAN DFPT Γ-point phonons, permittivity and Born charges with their ground state (20 atoms, 36 k-points, further k-points of its own for the field's response): 56 s on 16 vCPUs (AMD EPYC).", "pydefect, finite-size charge corrections, 22 runs: 2 to 3 s each on 4 vCPUs, summing to 46 s.", "Its runs, timed or not, include those on the perfect crystal, and the semilocal search for the defect's structures."]}}